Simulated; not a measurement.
{"formula": "ZnTa2O6", "space_group": "P4_2/mnm", "property": "point defect", "of": {"defect": "N on O's site", "site": ["O", "4f", 0.3109, 0.3109, 0]}, "method": {"name": "r²SCAN supercell at one k-point, searched from several starting structures in PBEsol, relaxed in VASP, given its energies by single points in our DFT code, corrected for its size, and set against HSE06's band edges", "program": "VASP 6.6.1 for the supercells' structures, with our DFT code for their energies, our DFT code for the band edges and the permittivity, and pydefect 0.10.1 for the correction", "known_error": "Twenty-four acceptors' levels were 0.26 eV from measured ones on average, and mostly too deep; formation energies were 0.5 eV off for Schottky and Frenkel pairs, nearly all in halides, and a like calculation of neutral oxygen vacancies was 0.8 eV off. All those tests but the oxygen vacancies' had VASP's energies for the supercells, and not our DFT code's. The cells weren't relaxed again in our DFT code, which would usually change the energies only slightly. A capture's relaxation and emission peak are more sensitive to that."}, "notes": ["Charges from +1 to −1 were calculated, in a supercell of 72 atoms whose images lie 9.5 Å apart. There, at one mean-value k-point, away from Γ, VASP relaxed nine defect structures with PBEsol, and then, with r²SCAN, the best at each charge that the defect held. A relaxation stops, often at its first step in the second functional, once it is predicted to gain under 4 meV more in the first or 8 meV in the second, and that gain is counted. One that runs out of steps may have up to 50 meV left. The size correction (after Kumagai and Oba) uses a static permittivity of 38 to 40 by axis. Of two sites it is on the one that is lowest at a charge of −1, by 0.20 eV in PBEsol. Its other charges were started only there, and on another site its levels may differ.", "Each charge's spin was chosen in PBEsol, at a k-point that splits degenerate levels, so a higher one may be the true one. Only the nearest neighbours are listed, so longer bonds may be left out. In such a compound of Ta, HSE06's gap may be too wide as well as too narrow, and the levels' depths err with it. The edges' error also passes into the formation energies of charged states, and of those with a shallow or localised carrier.", "The remaining notes are on the crystal's structure and ground state.", "In a wide-gap oxide of Ti, V, Nb, Ta, Mo or W, the gap in r²SCAN is typically 0 to 15% below the measured edge of absorption, by our tests."], "structure": {"cell": {"a": 4.739, "c": 9.188}, "sites": [["Zn", "2a", 0, 0, 0], ["Ta", "4e", 0, 0, 0.332], ["O", "4f", 0.3109, 0.3109, 0], ["O", "8j", 0.2957, 0.2957, 0.323]], "relaxed_in": "r²SCAN", "starting_structure": "a calculated one from the Materials Cloud three-dimensional crystals database, as copied in the data set Massive Atomic Diversity"}, "values": {"host_band_gap_eV": 4.47, "stable_charges": null, "transition_levels": [{"charges": "+1/0", "above_valence_band_eV": null, "below_conduction_band_eV": null}, {"charges": "0/-1", "above_valence_band_eV": null, "below_conduction_band_eV": null}], "formation_energy_with_fermi_level_at_valence_band_top_eV": {"+1": null, "0": 2.61, "-1": 4.06}, "formation_energy_with_fermi_level_in_mid_gap_eV": 1.82, "growth_for_these_energies": {"favours_the_defect": "most", "chemical_potentials_from_elements_at_0_K_eV": {"N": -1.03, "O": -3.45}, "in_equilibrium_with": ["N₂ gas at 1000 K and 1 bar", "elemental Zn", "solid Ta₂O₅ (structure by analogy)"]}, "unpaired_electrons": {"+1": null, "0": 1, "-1": 0}, "capture_of_a_carrier": {"charge_before": 0, "captures": "electron", "zero_phonon_line_eV": 3.03, "relaxation_energy_eV": 1.36, "mean_phonon_energy_meV": 59, "huang_rhys_factor": null, "classical_barrier_to_nonradiative_capture_eV": null, "emission_peak_if_radiative_eV": 1.67, "emission_width_at_300_K_eV": 0.74}}, "ground_state": {"method": "r²SCAN", "program": "our DFT code", "energy_above_hull_meV_per_atom": 7, "magnetic_order": "none"}, "notes_on_the_results": {"notes": ["Aligned by the mean electrostatic potential, HSE06's valence-band top lies 0.72 eV below r²SCAN's, and its conduction-band bottom 0.33 eV above r²SCAN's, whose gap is 3.42 eV with the supercell's settings. These values leave out spin–orbit coupling, which narrows the ground state's gap by 0.02 eV. Unless it is said below, a deep level stays put while those edges move, so its depth changes by that edge's shift.", "The formation energies and levels are from single points in our DFT code with r²SCAN, at the same k-point, on the structures that VASP relaxed: the perfect cell's and the defect's at charges of +1, 0 and −1. The elements' energies are our DFT code's too, as the chemical potentials are. The structures, the spins, the orbitals that decide which states count and the relaxation that follows a capture are VASP's. So are r²SCAN's own gap and band edges above, and the energy by which the perfect crystal traps a carrier, which therefore compares only roughly with the energies here.", "At a charge of −1, it has 2 Ta at 1.93 Å and 1 Zn at 2.01 Å, where O had 2 Ta at 2.00 Å and 1 Zn at 2.08 Å. At a charge of 0, with one unpaired electron and 70% of the atoms' spin on one N, it has 1 Zn at 2.01 Å and 2 Ta at 2.09 Å, where O had 2 Ta at 2.00 Å and 1 Zn at 2.08 Å. At a charge of +1, with two unpaired electrons and 58% of the atoms' spin on one N, it has 1 Zn at 2.05 Å and 2 Ta at 2.18 Å, where O had 2 Ta at 2.00 Å and 1 Zn at 2.08 Å.", "At a charge of 0 the defect can capture an electron from the conduction-band bottom, which frees 3.03 eV. The atoms then move, by 3.0 amu^½ Å in mass-weighted distance, and give 1.36 eV to phonons, so the emission peaks at 1.67 eV. Of that relaxation, 0.36 eV is the correction for the cell's size, mostly for the ions' polarisation beyond it. The motion and its forces are only those within the cell. By the forces that set off that motion, the phonons' mean energy is 59 meV. That makes the band 0.67 eV wide at half its height in the cold, and 0.74 eV at 300 K. The classical barrier to capture and the Huang–Rhys factor are too sensitive to the small forces that were left on the initial structure to be given. Any error in HSE06's gap passes into these energies. Stiff modes rule the phonons' mean energy, so a Huang–Rhys factor made from it would be a lower bound. The electron is taken from its band's edge, though by this method it first traps itself in this crystal, by 0.41 eV, which would lower the zero-phonon line by as much. In our tests in GaN, this method's emission peaks were 0.15 to 0.9 eV too low.", "N₂ and O₂ are taken as no richer than at 1000 K and 1 bar, and all else is at 0 K. With the Fermi level less than 0.41 eV below the conduction-band bottom its energy is below zero, so it would form until it had pushed the Fermi level back.", "With two or more holes, this defect may have a lower structure than the search found, since the atoms around it can then bond or move in more ways than were tried. So the values that this is likeliest to change aren't given, and the others are for the structures that were found.", "The remaining notes are on the crystal's structure and ground state.", "The crystal lies 7 meV per atom above another structure of this formula, a measured one (COD 2002311) in space group Pbcn."]}, "run_times": {"this_property": ["Our DFT code, r²SCAN single point, 5 runs: from 10 s (18 atoms, 75 k-points) to 96 s (72 atoms, 1 k-point, spin-polarised, charged cell) on 4 vCPUs, summing to 4.8 min.", "Our DFT code, HSE06 single point with band energies (18 atoms, 32 k-points, bands at 1 k-point): 25 s on 16 vCPUs (AMD EPYC).", "Our DFT code, r²SCAN single point with band energies (18 atoms, 108 k-points, bands at 4 k-points): 9 s on 4 vCPUs (AMD EPYC).", "Our DFT code, r²SCAN DFPT Γ-point phonons, permittivity and Born charges with their ground state (18 atoms, 75 k-points, further k-points of its own for the field's response): 22 s on 16 vCPUs (AMD EPYC).", "pydefect, finite-size charge corrections, 10 runs: 2 to 3 s each on 4 vCPUs (AMD EPYC), summing to 29 s.", "Its runs, timed or not, include those on the perfect crystal, and any on an element, but not those behind its hull of competing phases."]}}